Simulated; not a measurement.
{"formula": "Mg3Si6P8", "space_group": "P4_332", "property": "refractive index and optical absorption", "method": {"name": "r²SCAN by independent particles, moved to HSE06's gap, without excitons, local fields, phonons or spin–orbit coupling", "program": "dft", "known_error": "In our tests on 54 crystals with direct gaps over 1.2 eV, it missed the refractive index measured below the gap by 3% on average, while Abbe numbers were about a quarter too high, and absorption near the edge was often only half the measured."}, "notes": ["The onsets share the error of HSE06's gap. In our tests on 150 semiconductors to which it gave 1 to 4 eV, HSE06 missed the measured gap by 0.3 eV on average, and was up to about 1 eV too narrow in ionic ones.", "Coordinates of k are in the reciprocal axes of the conventional cell.", "The remaining notes are on the crystal's structure and ground state.", "The gap in r²SCAN is typically 20 to 30% too narrow, by our tests."], "caution": "Some of these results are doubtful; see the notes after them.", "structure": {"cell": {"a": 11.287}, "sites": [["Mg", "4a", 0.125, 0.125, 0.125], ["Mg", "8c", 0.4888, 0.4888, 0.4888], ["Si", "24e", 0.049, 0.3198, 0.4205], ["P", "8c", 0.3537, 0.3537, 0.3537], ["P", "24e", 0.1117, 0.1374, 0.3757]], "relaxed_in": "r²SCAN", "starting_structure": "a calculated one from the Open Quantum Materials Database"}, "values": {"refractive_index_at_long_wavelengths": 2.86, "electronic_permittivity": 8.18, "refractive_index_at_589_nm": 3.15, "abbe_number": null, "onset_of_direct_absorption_at_1_per_μm_eV": 2.73, "onset_above_band_gap_eV": 0.04, "onset_of_direct_absorption_at_10_per_μm_eV": 2.93, "direct_absorption_at_589_nm_per_μm": 0, "efficiency_of_an_ideal_solar_cell_0.5_μm_thick_by_direct_absorption_percent": 8.2}, "ground_state": {"method": "r²SCAN", "program": "dft", "energy_above_hull_meV_per_atom": 8, "magnetic_order": "none"}, "notes_on_the_results": {"notes": ["Every transition is moved up by 0.45 eV, which makes the least direct gap 2.70 eV, as in HSE06. That is also its band gap, to within 0.02 eV.", "The transition across r²SCAN's least direct gap, at a point near k = (0.25, 0, 0), is weak: its Kane energy 2|p|²/m is 0.04 eV, as a mean over polarisations. The first transition at that point whose mean Kane energy is 1 eV or more lies 0.50 eV higher.", "Up to 10 eV, the mean ε₂, smoothed by 0.1 eV, has a peak of 16 at 5.4 eV.", "The index rises by 0.3072 from 656 to 486 nm, for an Abbe number of 7.0, which doesn't count, since the crystal absorbs at or near those wavelengths.", "Sunlight (AM1.5G) offers 4.1 mA/cm² above the band gap of 2.69 eV, of which a film 500 nm thick on a mirror, with no reflection at its front, absorbs 3.8. With only the radiative loss of a perfect absorber with that gap, a film's efficiency would be 8.2%."]}, "run_times": {"this_property": ["HSE06 single point with band energies (68 atoms, 4 k-points, bands at 4 k-points): 75 s on 32 vCPUs (AMD EPYC).", "r²SCAN single point with independent-particle optics (68 atoms, 3×3×3 k-mesh, 458 bands, k·p interpolation between the k-points): 87 s on 16 vCPUs (AMD EPYC).", "r²SCAN single point with independent-particle optics (68 atoms, 3×3×3 k-mesh, 1 k-point for the optics, 109 empty bands): 66 s on 16 vCPUs (AMD EPYC).", "Together these used 81 vCPU-minutes."]}}